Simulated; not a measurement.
{"formula": "LaRhGeSi", "space_group": "P2_1/m", "property": "optical response and colour of a metal", "method": {"name": "r²SCAN", "program": "dft", "known_error": "In our tests on 21 metals, its reflectance near 633 nm missed the measured one by 4 percentage points in the median, but by 19 to 28 in copper, TiN and AuAl₂, and in an earlier test by 38 in VN."}, "notes": ["The spectrum is that of independent particles, without local fields or spin–orbit coupling. The free electrons' damping isn't calculated, but taken as 0.1 eV. The transitions between bands are smeared by 0.1 eV, and their lifetimes, which would smooth peaks and dips, are left out.", "A reflectance is a flat surface's at normal incidence, and the colour is that of its mirror reflection in daylight. They and ε are means over polarisations. The film is free-standing and has that mean ε, and the sunlight is AM1.5G. The sphere is far smaller than the wavelength, and a value for a range is a mean over photon energy.", "r²SCAN misplaces the f levels of La, so the transitions from or to them are unreliable.", "The lowest plasmon is taken as the first energy at which ε₁ rises through zero with an ε₂ under 2, or under 5 if that zero is sharp. The strongest peak of energy loss can lie far higher. Over 8 eV ε₁ often grazes zero, so the plasmon can be many eV wide, and another zero could have counted. Its energy hasn't been tested against measurement."], "values": {"unscreened_plasma_energy_of_free_electrons_eV": 2.78, "polarisation_of_plasmon_and_onset": "none, as they are those of the mean ε", "lowest_plasmon_eV": 15.56, "interband_onset_eV": null, "reflectance_percent": {"450 nm": 45, "550 nm": 46, "633 nm": 47, "650 nm": 48}, "permittivity_at_633_nm": {"ε1": 4.1, "ε2": 16}, "interband_ε2": {"0.5 eV": 53, "0.75 eV": 30, "1 eV": 24, "1.25 eV": 20, "1.5 eV": 21, "2 eV": 16, "3 eV": 14, "5 eV": 8.3}, "colour_CIELAB": {"L*": 73, "a*": -1, "b*": 1, "C*": 1}, "sunlight_absorbed_by_an_opaque_piece_percent": 49, "daylight_through_a_10_nm_film_percent": 28, "width_of_hyperbolic_range_eV": 0.0, "absorption_of_a_small_sphere_in_water_um2_per_um3": {"400 to 700 nm": 14, "700 to 1350 nm": 5.9}, "mean_interband_ε2_from_800_to_2500_nm": 27}, "structure": {"cell": {"a": 4.52, "b": 4.197, "c": 8.518, "beta": 101.49}, "sites": [["La", "2e", 0.088, 0.25, 0.1998], ["Rh", "2e", 0.3731, 0.25, 0.6006], ["Ge", "2e", 0.4486, 0.25, 0.9058], ["Si", "2e", 0.8314, 0.25, 0.5098]], "relaxed_in": "r²SCAN", "starting_structure": "a guess, made by putting other elements into another crystal's structure, and relaxing or resizing it with learned potentials"}, "ground_state": {"method": "r²SCAN", "program": "dft", "energy_above_hull_meV_per_atom": 0, "magnetic_order": "none"}, "notes_on_the_results": {"notes": ["The mean ε₁ first rises through zero at 0.87 eV, but with an ε₂ of 27 that is too damped to count as a plasmon. The lowest zero that is sharp, or has little loss, is the plasmon at 15.56 eV.", "The mean ε₂ of the transitions between bands is already over 1 at 0.3 eV, the lowest energy that is looked at, so no onset is given. A clear window, in which it stays under 1 just above the plasmon, is looked for only where the plasmon lies under 5 eV.", "At 633 nm, depending on the polarisation, the reflectance runs from 45 to 48%, a contrast of 4 points by the unrounded values.", "The absorption of a small sphere of it in water has no strong, clear peak between 0.5 and 5 eV, but rises to 57 μm² per μm³ by 5 eV. The sphere's plasmon needs ε₁ near −3.5 and a small ε₂.", "From 3.71 eV to 4.89 eV, ε₁ is negative for one polarisation and positive for another, and that is the widest of several such stretches. But to count as hyperbolic it has to be larger in size than ε₂ in both, and no such range is 0.05 eV wide. Within that stretch it comes nearest at 4.12 eV, where ε is −1.8 + 11i along b and 1.8 + 11i along a."]}, "run_times": {"this_property": ["r²SCAN single point with independent-particle optics (8 atoms, 384 k-points, 80 empty bands, k·p interpolation between the k-points): 94 min on 4 vCPUs (AMD EPYC)."]}}